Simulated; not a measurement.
{"formula": "Pd12Au3Zn", "space_group": "P4/mmm", "property": "relaxed structure and formation energy", "method": {"name": "r²SCAN", "program": "dft", "known_error": "On alloys and other crystals with few anions or none in our tests, it missed measured formation enthalpies by 0.05 eV per atom and volumes by 1.5% on average. Its competing phases and elements may have used any of our builds. Put on one zero, their energies agreed within 0.13 meV per atom in nine of ten, but about one magnetic run in fifty ended in another state."}, "notes": ["A learned potential took the relaxation's first steps, and DFT finished it. No distortion of lower symmetry was looked for, except any that an order of spins or orbitals brings, so the crystal may be unstable against one.", "The values with spin–orbit coupling rest on a further run, with no atom moved and the spins started along c. All the others leave it out.", "The hull is built from a list of measured and predicted phases of these elements, in the same method. Most of those were relaxed by a learned potential and then loosely by DFT, which in a few left the potential's cell as it was.", "In our tests the cohesive energies of 22 transition metals missed by 0.4 eV per atom on average, and a compound carries its elements' errors in proportion.", "The states at the Fermi level are averaged over about 0.1 eV.", "A label such as Pd1 counts that element's sites, in the structure's order.", "The formation energy is relative to fcc Pd (ferromagnetic in r²SCAN, unlike the real metal; the moments lower that metal by about 10 meV per Pd atom), fcc Au and hcp Zn.", "Our list of phases has no other structure of this formula, so none was compared.", "r²SCAN can give a metal moments that are too large, or that the real one lacks, and can choose the wrong order."], "caution": "Some of these results are doubtful; see the notes after them.", "values": {"formation_energy_eV_per_atom": -0.131, "energy_above_hull_meV_per_atom": 4, "cohesive_energy_eV_per_atom": 3.94, "band_gap_eV": 0.0, "states_at_fermi_level_per_eV_per_atom": 1.06, "unenhanced_sommerfeld_coefficient_mJ_per_K2_per_mol_of_atoms": 2.5, "density_g_per_cm3": 13.13, "volume_Å3_per_atom": 15.28, "magnetic_order": "ferromagnetic", "kind_of_order_is_decided_in_this_method": true, "net_moment_μB_per_formula_unit": 1.17, "formation_energy_with_spin_orbit_eV_per_atom": -0.137, "band_gap_with_spin_orbit_eV": 0.0, "dimensions_of_bonding": 3, "is_polar": false, "nearest_neighbours_Å": {"Pd–Pd": 2.71, "Pd–Zn": 2.71, "Pd–Au": 2.79}, "neighbours": {"Pd1, Pd3 and Pd4": "4 Au at 2.79 to 2.81 Å and 8 Pd at 2.79 to 2.81 Å [cuboctahedron]", "Pd2": "8 Pd at 2.71 Å and 4 Zn at 2.79 Å [cuboctahedron]", "Pd5": "8 Pd (2 at 2.71, 4 at 2.79 and 2 at 2.81 Å), 2 Zn at 2.71 Å and 2 Au at 2.81 Å [cuboctahedron]", "Au1 and Au2": "12 Pd at 2.79 to 2.81 Å [cuboctahedron]", "Zn": "12 Pd (8 at 2.71 and 4 at 2.79 Å) [cuboctahedron]"}, "shortest_distances_of_other_pairs_Å": {"Au–Zn": 3.85, "Au–Au": 3.95, "Zn–Zn": 3.95}, "lowest_mixture_of_other_formulas": [{"formula": "Pd8Zn", "space_group": "I4/mmm", "share_of_atoms": 0.562, "formation_energy_eV_per_atom": -0.166, "structure_is_from": "OQMD"}, {"formula": "PdAu", "space_group": "I4_1/amd", "share_of_atoms": 0.312, "formation_energy_eV_per_atom": -0.111, "structure_is_from": "our own calculations"}, {"formula": "Pd3Au", "space_group": "Pm-3m", "share_of_atoms": 0.125, "formation_energy_eV_per_atom": -0.055, "structure_is_from": "the Materials Project"}], "energy_above_that_mixture_meV_per_atom": 4}, "structure": {"cell": {"a": 3.949, "c": 15.674}, "sites": [["Pd", "1a", 0, 0, 0], ["Pd", "1b", 0, 0, 0.5], ["Pd", "2g", 0, 0, 0.2543], ["Pd", "4i", 0, 0.5, 0.1271], ["Pd", "4i", 0, 0.5, 0.3818], ["Au", "1c", 0.5, 0.5, 0], ["Au", "2h", 0.5, 0.5, 0.2544], ["Zn", "1d", 0.5, 0.5, 0.5]], "relaxed_in": "r²SCAN", "before_relaxation": {"source": "a calculated one from the Alexandria database", "space_group": "P4/mmm", "cell": {"a": 3.991, "c": 15.81}, "sites": [["Pd", "1a", 0, 0, 0], ["Pd", "1b", 0, 0, 0.5], ["Pd", "2g", 0, 0, 0.254], ["Pd", "4i", 0, 0.5, 0.127], ["Pd", "4i", 0, 0.5, 0.3814], ["Au", "1c", 0.5, 0.5, 0], ["Au", "2h", 0.5, 0.5, 0.2541], ["Zn", "1d", 0.5, 0.5, 0.5]]}}, "notes_on_the_results": {"notes": ["The relaxed crystal is itself among the listed phases, one from Alexandria.", "Its states at the Fermi level have no value with spin–orbit coupling, since the ground state and the further runs with it and without it don't all have the same net moment, which may or may not be the coupling's doing.", "The moments vanish in a run with spin–orbit coupling, so the magnetic order that is given may exist only without it."]}, "run_times": {"relaxation_and_ground_state": ["The learned potential PET-MAD, first guess at the structure, which DFT may not use (16 atoms): 18 s on 4 vCPUs (Intel Xeon).", "r²SCAN single point, 2 runs (16 atoms): 34 s (32 k-points, spin-polarised) and 35 s (243 k-points, light settings) on 4 vCPUs (Intel Xeon).", "r²SCAN single point, 12 runs (16 atoms, spin-polarised): from 14 s to 56 s (both of those: 243 k-points, light settings) on 16 vCPUs (Intel Xeon), summing to 5.7 min.", "r²SCAN relaxation, 3 runs (16 atoms, spin-polarised): from 24 s (196 k-points, 5 steps) to 82 s (864 k-points, 4 steps) on 16 vCPUs, summing to 2.7 min.", "r²SCAN single point with band energies (16 atoms, 864 k-points, bands at 111 k-points, spin-polarised): 90 s on 16 vCPUs (Intel Xeon).", "r²SCAN single point with density of states, 2 runs (16 atoms, 98 k-points, 784-point k-mesh for the density of states, spin-polarised): 39 to 41 s each on 16 vCPUs (Intel Xeon).", "r²SCAN+SOC single point with density of states (16 atoms, 98 k-points, 784-point k-mesh for the density of states): 1.8 min on 16 vCPUs (AMD EPYC).", "Together these used 3.6 vCPU-hours."]}}